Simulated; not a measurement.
{"formula": "BiIn2SbTe4", "space_group": "P2/m", "property": "lattice thermal conductivity", "of": {"temperature_K": 600}, "method": {"name": "the phonons' Boltzmann equation with three-phonon, four-phonon and isotope scattering but none by electrons, and wave-like tunnelling between branches, on forces from r²SCAN+rVV10", "program": "The DFT code, phono3py 4.13 and FourPhonon 1.3, with our own scripts for the force constants", "known_error": "In our tests near 300 K, some in PBEsol, crystals that were too anharmonic for this method or had imaginary modes came out at 0.3 to 4 times the measured value."}, "notes": ["Bi and Sb are ordered here on sites with like surroundings, over which a real sample may mix them at random. The conductivity is the ordered model's. Scattering by disorder is left out, so the disordered alloy's may be several times lower, above all where it mixes unlike masses.", "An element's sites are numbered in the order in which the structure lists them.", "The supercells' electrons are smeared by 0.2 eV, which weakens any anomaly that comes from the Fermi surface.", "Wavevectors q are in the reciprocal axes of the conventional cell.", "The vibrations are calculated without spin–orbit coupling, which can shift them with such heavy atoms."], "caution": "Some of these results are doubtful; see the notes after them.", "structure": {"cell": {"a": 7.767, "b": 4.486, "c": 7.802, "beta": 109.41}, "sites": [["Bi", "1a", 0, 0, 0], ["In", "1f", 0, 0.5, 0.5], ["In", "1g", 0.5, 0, 0.5], ["Sb", "1e", 0.5, 0.5, 0], ["Te", "2m", 0.2565, 0, 0.7588], ["Te", "2n", 0.252, 0.5, 0.2438]], "relaxed_in": "r²SCAN+rVV10", "starting_structure": "a calculated one from the Alexandria database"}, "values": {"conductivity_W_per_m_K": null}, "ground_state": {"method": "r²SCAN+rVV10", "program": "dft", "energy_above_hull_meV_per_atom": 84, "magnetic_order": "none"}, "notes_on_the_results": {"notes": ["The conductivity isn't settled, since in displacements as large as thermal motion's at 600 K the cubic forces are 36.9% of the harmonic ones, and we trust force constants of the lattice at rest only up to 30%. The fitted force constants give no imaginary phonon.", "Its phonons' widths are on average 10.0% of their frequencies, where we trust this perturbation theory only up to 8%. Without four-phonon scattering, whose calculated rates are unsure once they are so high, the mean width would be 4.7%. The solution itself came to 0.74 W/(m K), as a mean over directions. That and the figures below may be far off, and count as no values. In our tests, crystals that were too anharmonic mostly came out at 0.4 to 0.9 times their measured conductivities, but CuI at 4 times. The force constants were fitted to the forces in 178 randomly displaced supercells, without the long-range forces of Born charges, which need a gap.", "By direction, the solution came to 0.78 W/(m K) along a, 0.82 along b and 0.65 along c, and its principal values are 0.63, 0.78 and 0.82. The lowest lies 1° from the normal to a and b.", "In r²SCAN+rVV10 the crystal has no gap, or one of under 0.1 eV. Heat that electrons carry, which is most of a good metal's, is left out, and so is their scattering of phonons. In our test, InAs, InSb and black phosphorus, whose calculated gaps are under 0.1 eV, came within 13% of their measured conductivities. Cu, TiC and θ-TaN came within 15% of the lattice's part in published calculations that have that scattering, but W was 4 times as high. Al was about 2 to 3.5 times as high as published even without it. TiN, HfN, TaC and NbC, which were checked for their high values, were 4 to 9 times as high as published lattice parts.", "The heat capacity is 1.29 MJ/(m³ K). In displacements as large as classical thermal motion's, the cubic forces are 37% of the harmonic ones. The strongest bonds set that figure, which says little of a loosely held atom. Over all the modes, most of which carry little heat, the phonons' widths are on average 10.0% of their frequencies, and would be 4.7% without four-phonon scattering. Four-phonon collisions make 22% of the scattering of those that carry the heat.", "Half of the heat is carried by phonons below 33 cm⁻¹, and nine tenths below 73, in a spectrum that reaches 135. Half is carried by free paths of over 4.7 nm, in modes that hold 3.1% of the heat capacity. Half is carried by phonons that are faster than 1.5 km/s, and half by those that live longer than 2.6 ps. These medians follow whichever modes still carry the heat, so more scattering can raise them.", "By frequency, in steps of 10 cm⁻¹ from zero, the shares of the heat are 4, 18, 21, 22, 15, 6, 4, 4, 2 and 2%, with 3% above 100. By branch, counted from the lowest at each wavevector, the first 6 carry 30, 23, 15, 6, 5 and 3%, and the other 18 together 17%.", "These are the 8 modes with the largest shares of the heat on this mesh of 1,377 wavevectors, each with its number of equivalent wavevectors, its frequency, speed and lifetime, and their joint share: branch 3 at q = (1/9, 0, 0), ×2, 14 cm⁻¹, 2.8 km/s, 18 ps, 1.2%; branch 3 at q = (0, 0, 1/9), ×2, 13 cm⁻¹, 2.6 km/s, 16 ps, 0.9%; branch 2 at q = (1/9, 1/17, 0), ×4, 13 cm⁻¹, 3.2 km/s, 6.4 ps, 0.9%; branch 1 at q = (1/9, 0, −1/9), ×2, 6 cm⁻¹, 1.2 km/s, 75 ps, 0.9%; branch 2 at q = (0, 1/17, 1/9), ×4, 13 cm⁻¹, 3.1 km/s, 5.9 ps, 0.8%; branch 3 at q = (0, 1/17, 0), ×2, 14 cm⁻¹, 3.1 km/s, 9.9 ps, 0.7%; branch 3 at q = (1/9, 1/17, 0), ×4, 24 cm⁻¹, 3.6 km/s, 3.7 ps, 0.7%; branch 1 at q = (0, 1/17, 1/9), ×4, 6 cm⁻¹, 1.2 km/s, 31 ps, 0.7%. The modes nearest Γ also stand for the longer waves that the mesh misses, so their shares, and those of the lowest frequencies, depend on the mesh. The four-phonon rates are sampled at random, so the lifetime and share of a mode that is scattered mostly that way can be far off.", "It would be 28% higher without four-phonon scattering, the same with one isotope of each element, and 1% higher by relaxation times. Tunnelling between modes gives 32% of it, or 0.23 W/(m K), which is left out of the shares of the heat above. Our own correction for the longest sound waves, which phono3py's mesh samples poorly, gives 4% of the conductivity. In grains of 100 nm, whose walls scatter every phonon, it is 0.70 W/(m K), or 95% as much. That includes 0.23 W/(m K) of tunnelling, which was calculated again with the walls' scattering added to the modes' widths. Of the heat in those grains, tunnelling aside, half is carried below 35 cm⁻¹ and nine tenths below 75, and the lowest three branches carry 67%. With tunnelling, the conductivity within such a grain is 0.73 W/(m K) along a, 0.77 along b and 0.61 along c. Tunnelling isn't calculated again for the mean values without four-phonon scattering and with one isotope of each element, but is held at 0.23 W/(m K).", "By the fitted force constants, the lowest optical mode at Γ is 31 cm⁻¹, moving the atoms mostly along b, with 63% of its kinetic energy on Sb and 31% on Te (22% on Te1); and the lowest mode of the waves that double the cell, at q = (1/2, 0, 1/2), is 26 cm⁻¹, moving the atoms mostly along b, with 48% of its kinetic energy on Bi, 31% on Te (31% on Te2) and 21% on In (21% on In2). Under 40 cm⁻¹ the fit can be off by tens of cm⁻¹, and can hide a weak instability. A mode can be low because its atoms are heavy, so these shares needn't show which atom is held most loosely.", "At 600 K its phonons are strongly damped. Heat then also shifts their frequencies, which is left out, and can change the value by a third or more.", "A separate calculation of its harmonic spectrum, by frozen waves, found no imaginary mode at its own wavevectors.", "The remaining notes are on the crystal's structure and ground state.", "The ground state's bands, in r²SCAN+rVV10, touch or overlap only slightly, and that functional can close a real gap.", "Spin–orbit coupling takes the ground state's density of states at the Fermi level from 0.04 to 0.09 per eV per atom."]}, "run_times": {"this_property": ["Drawing of randomly displaced supercells: 2 s on 4 vCPUs (AMD EPYC).", "r²SCAN+rVV10 single point, 182 runs: from 16 s (40 atoms, 12 k-points) to 1.9 min (40 atoms, 64 k-points) on 16 vCPUs, summing to 2.3 h.", "phono3py and FourPhonon, phonon Boltzmann transport with three-phonon scattering and randomly sampled four-phonon processes, after a fit of force constants to given forces (8 atoms, 1,377 three-phonon q-points): 8.0 min on 16 vCPUs (AMD EPYC).", "Together these used 39 vCPU-hours."]}}